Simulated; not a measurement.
{"formula": "MnNi3", "space_group": "Pmmm", "property": "magnetocrystalline anisotropy and orbital moments", "method": {"name": "r²SCAN with spin–orbit coupling, in the projected form, by second variation, summed by tetrahedra", "program": "dft", "known_error": "On 20 ferromagnetic metals in our tests, given their measured structures and orders, it had the measured easy direction for 16 and the anisotropy constant within a factor of two for 10, but another order can reverse its sign. r²SCAN has no unique form for spins that can tilt. On 60 random magnets with small cells, in the DFT code but with smearing, older PAW data and coarser k-meshes, the spin–orbit part in its multicollinear form, which we trust less, differed from the projected form's by a median of 21%, and had the other sign for 6. In the projected form, second variation came within 10% of self-consistent runs for 56 of the 58 of those that had both."}, "notes": ["The anisotropy field is 2K/M, the magnetic hardness is √(K/μ₀M²), and the bound on the energy product is for a coercivity as large as that field.", "The anisotropy is for 0 K, and includes the dipolar energy. We haven't tested the orbital moments against measurements.", "An element's sites are numbered as they come in the structure.", "The remaining notes are on the crystal's structure and ground state.", "r²SCAN can give a metal moments that are too large, or that the real one lacks, and can choose the wrong order."], "caution": "Some of these results are doubtful; see the notes after them.", "structure": {"cell": {"a": 2.581, "b": 3.432, "c": 5.096}, "sites": [["Mn", "1a", 0, 0, 0], ["Ni", "1c", 0, 0, 0.5], ["Ni", "2t", 0.5, 0.5, 0.2621]], "relaxed_in": "r²SCAN", "starting_structure": "a calculated one from the Alexandria database"}, "values": {"anisotropy_constant_MJ_per_m3": 0.11, "anisotropy_energy_meV_per_magnetic_atom": 0.008, "easy_axis": "a", "hard_axis": "c", "direction_is_clear_of_the_k_point_error": true, "anisotropy_field_T": 0.2, "magnetic_hardness_parameter": 0.26, "bound_on_the_energy_product_kJ_per_m3": 196, "spin_magnetisation_T": 1.46, "orbital_moments_μB": {"spins along a": {"Mn": 0.016, "Ni1": 0.059, "Ni2": 0.029}, "spins along b": {"Mn": 0.013, "Ni1": 0.059, "Ni2": 0.042}}}, "measured": ["Measured on Ni3Mn (L1_2, Pm-3m): magnetic anisotropy constant 0.03 MJ/m³.", "Measured on MnNi3 (Cu3Au(L1_2) type, ordered, Pm-3m): saturation magnetisation 1.09 T (extrapolated to 0 K, highest reported value).", "Measured on Ni3Mn (Pm-3m): saturation magnetisation 1.09 T (0 K, atomically ordered, absolute saturation).", "Measured on Ni3Mn (L1_2, Pm-3m): saturation magnetisation 1 T."], "ground_state": {"method": "r²SCAN", "program": "dft", "energy_above_hull_meV_per_atom": 93, "magnetic_order": "ferromagnetic"}, "notes_on_the_results": {"notes": ["Spin–orbit coupling is added to the collinear state by second variation. In r²SCAN the spin moments within atomic spheres are Mn 3.57, Ni1 0.83, Ni2 0.71 μB. The magnetic atoms are taken to be those of Mn, Ni1 and Ni2.", "The easiest direction is a. Spins along b cost 0.0080 meV per magnetic atom more, and along c, the hardest, 0.0388. The barrier between the first two is K = 0.113 MJ/m³, to within about 0.050 from the k-points and how they are summed.", "In meV per magnetic atom, the energy along b less that along a is made of +0.0007 from spin–orbit coupling in second variation with smearing, −0.0060 from removing the smearing and +0.0132 from the dipolar fields between the atoms (without a sample's shape). Half the change in each element's spin–orbit energy is Mn +0.0256, Ni −0.0232. That splits what two elements cause together equally between them, and would add up to the first part if second order were exact. The shares leave out what removing the smearing adds, so they are at best a rough guide to which element causes the anisotropy.", "Orbital moments are means over a site's atoms, projected on orthogonalised (Löwdin) atomic orbitals, in second variation, and positive where parallel to the atom's spin.", "The elements' parts nearly cancel, so second variation may be far off a self-consistent result.", "The dipolar part is summed over the spin density of the run without spin–orbit coupling. It leaves out each atom's field on itself, taking an atom to be all the points that lie nearest to it. With touching spheres as the atoms, it would be +0.0136 meV per magnetic atom, in place of +0.0132.", "In its projected form, r²SCAN sees the spin density only along the direction that is being tested, so a tilt of the spins away from that direction has no exchange field.", "The finest k-mesh has 6,912 points. The directions' energies are summed on it by tetrahedra, which have no smearing but converge more slowly with the k-mesh. The density, the spin and orbital moments and the elements' shares have a Gaussian smearing of 0.1 eV. The PAW data and the cutoff, of 528 eV, are the defaults of the DFT code.", "The remaining notes are on the crystal's structure and ground state.", "The crystal lies 93 meV per atom above another structure of this formula, a measured one (COD 1523338) in space group Pm-3m."]}, "run_times": {"this_property": ["r²SCAN single point (4 atoms, 864 k-points, spin-polarised): 19 s on 4 vCPUs (Intel Xeon).", "NumPy and SciPy, dipolar sum over the spin density: 2 s on 4 vCPUs (Intel Xeon).", "r²SCAN single point with force-theorem magnetic anisotropy, continued from the converged state (4 atoms, 864 k-points, 6,912-point k-mesh for the non-self-consistent bands, spin-polarised): 2.4 min on 4 vCPUs (Intel Xeon).", "Together these used 11 vCPU-minutes."]}}